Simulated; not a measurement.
{"formula": "HgCo2Cl6", "space_group": "C2/c", "property": "Bader charges", "method": {"name": "r²SCAN+U+rVV10 (U = 2.3 eV on Co), with Bader's analysis of the density", "program": "our DFT code", "known_error": "In our tests on over 100 crystals, our DFT code's and VASP's mean charges of an element differed by 0.01 e in the median, and by about 0.3 e at most, in perchlorates, where our DFT code's match a calculation with all the electrons."}, "notes": ["Sites are numbered by element in the order of the structure's list, and are given only where an element's atoms differ by 0.05 e or more.", "A Bader charge is not an oxidation state: in a salt it's usually smaller, and in an alloy it also counts how the atoms share the space.", "Our own script averages the atoms' charges, and gives any maximum of the density on a bond between two like atoms of a non-metal or metalloid to those atoms.", "The values leave out spin–orbit coupling.", "The remaining notes are on the crystal's structure and ground state.", "In our tests on five chlorides and bromides, the gap in r²SCAN with a U was up to 1.5 eV too narrow.", "r²SCAN+U+rVV10 can choose the wrong magnetic order, or give one to a crystal that really has none."], "caution": "The crystal's structure or ground state is in some doubt; see the notes after the results.", "structure": {"cell": {"a": 13.14, "b": 11.636, "c": 6.361, "beta": 111.76}, "sites": [["Hg", "4e", 0, 0.1689, 0.25], ["Co", "8f", 0.1938, 0.4192, 0.2721], ["Cl", "8f", 0.122, 0.0718, 0.6219], ["Cl", "8f", 0.1301, 0.2525, 0.084], ["Cl", "8f", 0.1282, 0.419, 0.5592]], "relaxed_in": "r²SCAN+U+rVV10 (U = 2.3 eV on Co)", "starting_structure": "a calculated one from the Alexandria database"}, "values": {"mean_charges_e": {"Hg": 0.94, "Co": 1.23, "Cl": -0.57}, "charges_of_unlike_sites_e": {"Cl1": -0.56, "Cl2": -0.52, "Cl3": -0.63}, "mean_basin_volumes_Å3": {"Hg": 21.4, "Co": 12.8, "Cl": 29.7}}, "ground_state": {"method": "r²SCAN+U+rVV10", "program": "our DFT code", "energy_above_hull_meV_per_atom": 74, "magnetic_order": "antiferromagnetic"}, "notes_on_the_results": {"notes": ["The remaining notes are on the crystal's structure and ground state.", "The crystal's relaxation moved far from the starting structure."]}, "run_times": {"this_property": ["Our DFT code, r²SCAN+U+rVV10 single point with Bader charges (18 atoms, 90 k-points, spin-polarised): 55 s on 16 vCPUs (AMD EPYC)."]}}